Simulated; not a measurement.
{"formula": "Ba2CaBi2", "space_group": "Cmc2_1", "property": "point defect", "of": {"defect": "Li on Ca's site"}, "method": {"name": "DD-RSH-CAM supercell at one k-point, with the atoms held where r²SCAN+rVV10 left them after a search in PBEsol, and corrected for its size", "program": "VASP 6.6.1, with our DFT code for the band gap and the permittivities, and pydefect 0.10.1 for the correction", "known_error": "Four deep acceptors' levels were 0.4 to 1.2 eV deeper than measured."}, "notes": ["Charges from +1 to −1 were calculated, in a supercell of 50 atoms whose images lie 13.2 Å apart. There, at one mean-value k-point, away from Γ, VASP relaxed nine defect structures with PBEsol, and then, with r²SCAN+rVV10, the best at each charge that the defect held. A relaxation stops, often at its first step in the second functional, once it is predicted to gain under 4 meV more in the first or 8 meV in the second, and that gain is counted. One that runs out of steps may have up to 50 meV left. The size correction (after Kumagai and Oba) uses a static permittivity of 14.4 to 15.3 by axis.", "This Li has no valence electron left to give once the defect's charge is −1, so at +1 the further holes are on the host's atoms. Only the nearest neighbours are listed, so longer bonds may be left out.", "The remaining notes are on the crystal's structure and ground state.", "Without spin–orbit coupling, the gap in r²SCAN+rVV10 of a compound of Pb, Bi or Po can be far wider than the real one, as it is in PbTe and Bi₂Te₃.", "With spin–orbit coupling a gap in r²SCAN+rVV10 is usually too narrow, so it needn't be nearer the real one than the gap without."], "caution": "Some of these results are doubtful; see the notes after them.", "structure": {"cell": {"a": 5.169, "b": 19.292, "c": 8.694}, "sites": [["Ba", "4a", 0, 0.0361, 0], ["Ba", "4a", 0, 0.2018, 0.3338], ["Ca", "4a", 0, 0.404, 0.1521], ["Bi", "4a", 0, 0.1762, 0.7428], ["Bi", "4a", 0, 0.438, 0.7903]], "relaxed_in": "r²SCAN+rVV10", "starting_structure": "a calculated one from the Alexandria database"}, "values": {"host_band_gap_eV": 1.47, "stable_charges": [0, -1], "transition_levels": [{"charges": "0/-1", "above_valence_band_eV": null, "below_conduction_band_eV": null}]}, "ground_state": {"method": "r²SCAN+rVV10", "program": "our DFT code", "energy_above_hull_meV_per_atom": 1, "magnetic_order": "none"}, "notes_on_the_results": {"notes": ["VASP then ran DD-RSH-CAM on three of the defect's structures and on the perfect cell, with the atoms held. Those are the states that were stable in r²SCAN or might become so, and the hybrid hasn't tested any other charge. The valence-band top is the perfect cell's highest level, moved by r²SCAN's step from its k-point to the true top, and the gap of 1.5 eV is DD-RSH-CAM's by our DFT code. These values leave out spin–orbit coupling, which narrows the ground state's gap by 0.37 eV. DD-RSH-CAM's share of exact exchange falls from 100% at short range to 12% at long range, which is the inverse of the crystal's electronic permittivity, and is half way between at 0.4 Å.", "A carrier is widely spread in the hybrid. In so small a cell its exchange with itself and the size correction then make its level too deep, so that isn't settled. In our tests such acceptors came out 0.15 to 0.35 eV deeper than measured.", "A charge of +1 isn't counted, since its last carriers are probably the band's own, which only so small a cell holds near the defect.", "As the Fermi level rises through the gap, the defect's charge seems to go from +1 to 0, then −1. (+1/0) isn't settled, and came out 0.02 eV above the valence-band top and 1.45 eV below the conduction-band bottom. (0/−1) isn't settled, and came out 0.24 eV above the valence-band top and 1.24 eV below the conduction-band bottom.", "Counting from the valence-band top, the study from r²SCAN+rVV10's energies, in HSE06's gap of 1.4 eV, has (0/−1) at 0.06 eV. That puts (0/−1) 1.31 eV below HSE06's conduction-band bottom.", "At a charge of −1, it has 4 Bi at 2.99 to 3.32 Å, where Ca had 4 Bi at 3.11 to 3.28 Å. At a charge of 0, with one unpaired electron and 42% of the atoms' spin on four Bi, it has 4 Bi at 2.96 to 3.29 Å, where Ca had 4 Bi at 3.11 to 3.28 Å. At a charge of +1, it has 4 Bi at 2.94 to 3.25 Å, where Ca had 4 Bi at 3.11 to 3.28 Å.", "At a charge of +1 and 0 a carrier has a wide orbital, which in so small a cell gains up to 0.17 eV too much by exchange with itself, so it may be bound that much less."]}, "run_times": {"this_property": ["Our DFT code, r²SCAN DFPT permittivity and Born charges with their ground state (10 atoms, 48 k-points, 324-point k-mesh for the density and further k-points of its own for the field's response): 1.9 min on 16 vCPUs (AMD EPYC).", "Our DFT code, RPA@r²SCAN dielectric matrix at one q-point with its ground state (10 atoms, 3 k-points, 1,808 empty bands, 150 eV screening cutoff): 2.0 min on 16 vCPUs (Intel Xeon).", "Our DFT code, DD-RSH-CAM single point (10 atoms, 48 k-points): 3.6 min on 32 vCPUs (Intel Xeon).", "Our DFT code, DD-RSH-CAM's screened stand-in single point with band energies (10 atoms, 48 k-points, bands at 1 k-point): 2.0 min on 32 vCPUs (Intel Xeon).", "Our DFT code, r²SCAN single point, 2 runs (10 atoms): 14 s (24 k-points) and 33 s (120 k-points) on 4 vCPUs (AMD EPYC).", "Our DFT code, r²SCAN single point with band energies, 2 runs (10 atoms, 24 k-points): 16 s (bands at 8 k-points) and 36 s (bands at 49 k-points) on 4 vCPUs (AMD EPYC).", "Our DFT code, HSE06 single point with band energies (10 atoms, 48 k-points, bands at 1 k-point): 1.8 min on 32 vCPUs (AMD EPYC).", "Our DFT code, r²SCAN single point with band energies (10 atoms, 48 k-points, bands at 4 k-points): 19 s on 4 vCPUs (AMD EPYC).", "Our DFT code, r²SCAN DFPT Γ-point phonons, permittivity and Born charges with their ground state (10 atoms, 48 k-points, 324-point k-mesh for the density and further k-points of its own for the field's response): 2.6 min on 16 vCPUs (AMD EPYC).", "pydefect, finite-size charge corrections, 15 runs: 2 to 4 s each on 4 vCPUs, summing to 35 s.", "Its runs, timed or not, include those on the perfect crystal, and the semilocal search for the defect's structures."]}}